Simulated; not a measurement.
{"formula": "GaVO3", "space_group": "Cmcm", "property": "lattice thermal conductivity", "of": {"temperature_K": 600}, "method": {"name": "the phonons' Boltzmann equation with three-phonon, four-phonon and isotope scattering but none by spins, and wave-like tunnelling between branches, on forces from r²SCAN+U", "program": "The DFT code, phono3py 4.13 and FourPhonon 1.3, with our own scripts for the force constants", "known_error": "In our test of r²SCAN near 300 K on 44 crystals that are bonded in three dimensions, it lay typically 13% above single crystals' measured values and 50% above polycrystals', and one in ten was off by a factor of 2. None of those was a metal or a magnet, or held hydrogen."}, "notes": ["The crystal is taken as perfectly ordered, and any mixing of its elements on one kind of site, as in a solid solution, would usually lower the conductivity, and greatly if their masses differ widely.", "The conductivity is a mean over directions, for the perfect lattice as it is at 0 K, whether or not that survives to this temperature.", "The force constants were fitted to the forces in 64 randomly displaced supercells, with Born charges found by perturbation theory with PBEsol+U, on the crystal as relaxed in that, with a U of 2.4 eV on V.", "The strongest bonds set the cubic forces' share, which says little of a loosely held atom.", "The carriers' medians are weighted by the heat that each mode carries, and that of the free path needn't be the product of the other two. These medians follow whichever modes still carry the heat, so more scattering can raise them.", "The carriers' speed along a direction is only its part that way, and the figures that name no direction are of the mean.", "Branches are counted from the lowest at each wavevector.", "The phonons' mesh has 810 wavevectors, and a listed mode's share of the heat is that of all its equivalent wavevectors together. The modes nearest Γ also stand for the longer waves that the mesh misses, so their shares, and those of the lowest frequencies, depend on the mesh.", "Tunnelling between branches is in the conductivity, and is left out of the shares of the heat and of the medians.", "An element's sites are numbered in the order in which the structure lists them.", "The heat capacity and the diffusivity too are the vibrations' alone.", "Wavevectors q are in the reciprocal axes of the conventional cell. After ≡ comes the shortest equivalent one.", "The remaining notes are on the crystal's structure and ground state.", "In our tests on oxides, the gap in r²SCAN with a U missed measured ones by 0.5 eV on average, and was about as often too wide as too narrow.", "r²SCAN+U can choose the wrong magnetic order, or give one to a crystal that really has none."], "caution": "The crystal's structure or ground state is in some doubt; see the notes after the results.", "structure": {"cell": {"a": 3.088, "b": 12.163, "c": 5.375}, "sites": [["Ga", "4c", 0, 0.0618, 0.25], ["V", "4c", 0, 0.3102, 0.25], ["O", "4c", 0, 0.4791, 0.25], ["O", "8f", 0, 0.169, 0.0056]], "relaxed_in": "r²SCAN+U (U = 1 eV on V)", "starting_structure": "a calculated one from the Alexandria database"}, "values": {"conductivity_W_per_m_K": 9.1, "conductivity_by_axis_W_per_m_K": {"a": 13, "b": 5.9, "c": 8.3}, "isotopically_pure_conductivity_W_per_m_K": 9.2, "conductivity_in_100_nm_grains_W_per_m_K": 7.0, "conductivity_by_axis_within_one_100_nm_grain_W_per_m_K": {"a": 10, "b": 4.4, "c": 6.7}, "frequency_below_which_heat_is_carried_in_100_nm_grains_cm-1": {"50%": 135, "90%": 307}, "percent_of_heat_by_the_lowest_three_branches_in_100_nm_grains": 53, "lattice_thermal_diffusivity_mm2_per_s": 2.4, "isochoric_heat_capacity_MJ_per_m3_K": 3.75, "heat_carriers": {"median_free_path_nm": 13, "median_speed_km_per_s": 4.0, "median_lifetime_ps": 3.2, "percent_of_heat_capacity_that_carries_half_the_heat": 1.7}, "heat_carriers_along_the_best_direction": {"median_speed_km_per_s": 3.5, "median_lifetime_ps": 3.2, "percent_of_heat_capacity_that_carries_half_the_heat": 1.0}, "heat_carriers_along_the_worst_direction": {"median_speed_km_per_s": 3.1, "median_lifetime_ps": 3.7, "percent_of_heat_capacity_that_carries_half_the_heat": 0.31}, "frequency_below_which_heat_is_carried_cm-1": {"50%": 111, "90%": 280}, "percent_of_heat_by_frequency_cm-1": {"0 to 50": 16, "50 to 100": 28, "100 to 150": 21, "150 to 200": 13, "200 to 250": 9, "250 to 300": 5, "300 to 350": 2, "350 to 400": 2, "over 400": 4}, "percent_of_heat_by_branch": {"1": 16, "2": 29, "3": 18, "4": 9, "5": 5, "6": 3, "7 to 30": 20}, "modes_that_carry_the_most_heat": [{"branch": 2, "at": "q = (1/15, 0, 0)", "equivalent_wavevectors": 2, "frequency_cm-1": 36, "speed_km_per_s": 5.0, "lifetime_ps": 76, "percent_of_heat": 3.9}, {"branch": 3, "at": "q = (1/15, 0, 0)", "equivalent_wavevectors": 2, "frequency_cm-1": 56, "speed_km_per_s": 7.7, "lifetime_ps": 24, "percent_of_heat": 2.8}, {"branch": 2, "at": "q = (1/15, 0, 1/9)", "equivalent_wavevectors": 4, "frequency_cm-1": 49, "speed_km_per_s": 4.8, "lifetime_ps": 31, "percent_of_heat": 2.5}, {"branch": 3, "at": "q = (0, 0, 1/9)", "equivalent_wavevectors": 2, "frequency_cm-1": 57, "speed_km_per_s": 8.0, "lifetime_ps": 19, "percent_of_heat": 2.3}, {"branch": 2, "at": "q = (0, 1/3, 0)", "equivalent_wavevectors": 2, "frequency_cm-1": 44, "speed_km_per_s": 4.4, "lifetime_ps": 42, "percent_of_heat": 2.2}, {"branch": 2, "at": "q = (1/15, 1/3, 0)", "equivalent_wavevectors": 4, "frequency_cm-1": 46, "speed_km_per_s": 4.0, "lifetime_ps": 24, "percent_of_heat": 1.6}, {"branch": 3, "at": "q = (0, 1/3, 0)", "equivalent_wavevectors": 2, "frequency_cm-1": 73, "speed_km_per_s": 7.8, "lifetime_ps": 9.0, "percent_of_heat": 1.5}, {"branch": 1, "at": "q = (0, 1/3, 1/9)", "equivalent_wavevectors": 4, "frequency_cm-1": 48, "speed_km_per_s": 4.0, "lifetime_ps": 22, "percent_of_heat": 1.4}], "heat_capacity_weighted_anharmonic_linewidth_percent_of_frequency": 2.6, "cubic_forces_at_classical_thermal_displacements_percent_of_harmonic": 20, "four_phonon_percent_of_heat_carrying_phonons_scattering": 7, "tunnelling_percent_of_conductivity": 6}, "ground_state": {"method": "r²SCAN+U", "program": "dft", "energy_above_hull_meV_per_atom": 74, "magnetic_order": "antiferromagnetic"}, "notes_on_the_results": {"notes": ["The forces are those of the antiferromagnetic state that was calculated, at 0 K. Its spins or orbitals then have less symmetry than the crystal, so the fit averages the force constants over their domains, and misses the harmonic forces by 0.9%. Heat that the spins carry is left out, and so is their scattering of phonons. That scattering would lower the lattice's part, above all where the spins are disordered. In our test at 300 K, MnF₂, MnO and MnTe, and NiO and Fe₂O₃ with a U, came out at 0.7 to 1.4 times their measured conductivities, but Cr₂O₃ at 3.4 times.", "The conductivity would be 7% higher without four-phonon scattering, and 2% lower in the relaxation-time approximation.", "Our own correction for the longest sound waves, which phono3py's mesh samples poorly, gives 10% of the conductivity.", "The grains' walls are taken to scatter every phonon. The conductivity in grains includes 0.53 W/(m K) of tunnelling, which was calculated again with the walls' scattering added to the modes' widths. The values by axis within one grain include tunnelling.", "Tunnelling isn't calculated again for the mean values without four-phonon scattering and with one isotope of each element, but is held at 0.52 W/(m K).", "By the fitted force constants, the lowest optical mode at Γ is 77 cm⁻¹, moving the atoms mostly along a, with 84% of its kinetic energy on Ga and 15% on O (15% on O1); and the lowest mode of the waves that double the cell, at the zone-boundary point q = (1, 0, 0) ≡ (0, 1, 0), is 71 cm⁻¹, moving the atoms mostly along a, with 78% of its kinetic energy on Ga and 16% on O (15% on O1). A mode can be low because its atoms are heavy, so these shares needn't show which atom is held most loosely.", "A separate calculation of its harmonic spectrum, by frozen waves, found no imaginary mode at its own wavevectors.", "The remaining notes are on the crystal's structure and ground state.", "The crystal lies 74 meV per atom above another structure of this formula, one from our own calculations in space group C2/c."]}, "run_times": {"this_property": ["Drawing of randomly displaced supercells: 3 s on 4 vCPUs (Intel Xeon).", "r²SCAN+U single point, 68 runs (spin-polarised): from 8 s (60 atoms, 4 k-points) to 89 s (100 atoms, 9 k-points) on 16 vCPUs, summing to 34 min.", "PBEsol+U single point, 4 runs (20 atoms, spin-polarised): from 9 s (3×3×3 k-mesh, light settings) to 22 s (60 k-points) on 4 vCPUs (AMD EPYC), summing to 57 s.", "PBEsol+U single point (20 atoms, 210 k-points, spin-polarised): 20 s on 16 vCPUs (AMD EPYC).", "PBEsol+U search for the lowest filling of the orbitals, 2 runs (20 atoms, 18 k-points, spin-polarised, light settings): 10 to 11 s each on 4 vCPUs (AMD EPYC).", "PBEsol+U relaxation (20 atoms, 60 k-points, spin-polarised, 6 steps): 14 s on 16 vCPUs (AMD EPYC).", "PBEsol+U single point with band energies, 2 runs (20 atoms, 210 k-points, spin-polarised): 17 s (bands at 25 k-points) and 28 s (bands at 236 k-points) on 16 vCPUs (AMD EPYC).", "PBEsol+U DFPT permittivity and Born charges with their ground state (20 atoms, 100 k-points, further k-points of its own for the field's response, spin-polarised): 42 s on 16 vCPUs (AMD EPYC).", "phono3py and FourPhonon, phonon Boltzmann transport with three-phonon scattering and randomly sampled four-phonon processes, after a fit of force constants to given forces (10 atoms, 810 three-phonon q-points): 2.6 min on 16 vCPUs (AMD EPYC).", "Together these used 10 vCPU-hours."]}}